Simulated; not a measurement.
{"formula": "In2O3", "space_group": "Ia-3", "property": "point defect", "of": {"defect": "Pb on In's site", "site": ["In", "24d", 0.2839, 0, 0.25]}, "method": {"name": "HSE06 supercell at one k-point, with the atoms relaxed from where r²SCAN left them after a search in PBEsol, and corrected for its size, with r²SCAN's changes of energy in a larger supercell of 160 atoms", "program": "VASP 6.6.1, with our DFT code for the band gap and the permittivities, and pydefect 0.10.1 for the correction", "known_error": "This sort of defect wasn't checked systematically, but donors' levels deeper than 0.1 eV were 0.3 eV from measured ones on average, and anion vacancies' 0.5 eV; those tests had no larger supercell and no relaxation in the hybrid. This method failed a later check on impurities of many sorts, though it would have passed without the cases in Ge. It missed 11 of 52 measured levels, and we allowed at most a fifth. With each missed one put at a band edge, it was off by 17% of the gap on average, and a guess of mid-gap by 24%. That leaves out 54 more, which it hadn't settled or hadn't been run for. Of the 33 in hosts other than Ge it missed 2, and was off by 9%, against that guess's 24%."}, "notes": ["Spin–orbit coupling is left out, and could move a level in the 6p shell of Pb by half an eV or more, though hardly one in its 6s shell.", "Only the nearest neighbours are listed, so longer bonds may be left out. An element's sites are numbered in the order in which the structure lists them.", "The remaining notes are on the crystal's structure and ground state.", "The gap of an oxide of Zn, Cd, In or tetravalent Sn in r²SCAN is often half the real one."], "caution": "Some of these results are doubtful; see the notes after them.", "values": {"host_band_gap_eV": 2.6, "stable_charges": [1, 0], "further_charges_may_be_stable": true, "transition_levels": [{"charges": "+1/0", "above_valence_band_eV": 2.57, "below_conduction_band_eV": 0.03, "kind": "shallow donor"}]}, "structure": {"cell": {"a": 10.158}, "sites": [["In", "8a", 0, 0, 0], ["In", "24d", 0.2839, 0, 0.25], ["O", "48e", 0.0954, 0.1402, 0.6321]], "relaxed_in": "r²SCAN", "starting_structure": "a measured one from the Crystallography Open Database"}, "ground_state": {"method": "r²SCAN", "program": "our DFT code", "energy_above_hull_meV_per_atom": 0, "magnetic_order": "none"}, "notes_on_the_results": {"notes": ["Charges from +1 to −1 were calculated, in a supercell of 80 atoms whose images lie 10.2 Å apart. There, at one mean-value k-point, away from Γ, VASP relaxed 23 defect structures with PBEsol, and then, with r²SCAN, the best at each charge that the defect held. A relaxation stops, often at its first step in the second functional, once it is predicted to gain under 4 meV more in the first or 8 meV in the second, and that gain is counted. One that runs out of steps may have up to 50 meV left. The size correction (after Kumagai and Oba) uses a static permittivity of 10.5. Each of two sites of In had its own search through the charges. The numbers here are for the site In2, on which the defect costs least in r²SCAN, to within 0.05 eV, at a charge of 0.", "VASP then relaxed the perfect cell and four of the defect's structures in HSE06, on the same lattice. The perfect cell's atoms hardly moved. The valence-band top is the perfect cell's highest level, moved by r²SCAN's step from its k-point to the true top, and the gap of 2.6 eV is HSE06's by our DFT code.", "With r²SCAN, VASP also relaxed the states that are stable or nearly so in a larger supercell, of 160 atoms whose images lie 14.4 Å apart, and corrected them likewise. That changed their energies by 0.00 eV at +1 and 0.00 eV at 0. HSE06 wasn't run in that cell, and its energies at those charges are given the same changes.", "As the Fermi level rises through the gap, the defect's charge goes from +1 to 0. (+1/0) is shallow: no deeper state of its electron was found, and a hydrogen-like model with a calculated band mass of 0.21 free-electron masses binds it by roughly 0.026 eV. No negative state was found to be stable in the gap (but no starting structure put a second electron into the first one's distortion).", "Counting from the valence-band top, the study from r²SCAN's energies, in the same gap, has (+1/0) at 2.35 eV. That study's energy at a charge of 0 isn't plain r²SCAN's, whose self-interaction tends to spread a carrier. The trapped electron's energy is taken from its orbital, as calculated in the same structure without that carrier. Not all of that study's levels are settled.", "At a charge of +1, it has 6 O at 2.13 to 2.21 Å, where In had 6 O at 2.14 to 2.22 Å.", "The defect's own relaxation in HSE06 gained 0.01 eV at +1, 0.01 eV at 0 and 0.04 eV at −1.", "The levels on the other site are only for information, and are from r²SCAN's energies in the first supercell, counted from HSE06's valence-band top. On In1 it costs 0.06 eV more in mid-gap, and has (+1/0) at 2.29 eV.", "A shallow level's depth isn't the hybrid's own, since the model takes its mass and permittivity from the study in r²SCAN. HSE06 often makes so wide a gap too narrow, by a few tenths of an eV or, in the widest, by over 2 eV, so levels may lie further from one edge or both than is given, and one just inside the true gap may be missed.", "The functionals r²SCAN and HSE06 agree that this defect can turn positive (a donor level), and that it is stable at a charge of +1 and 0. A level counts here however deep it is, and needn't dope the crystal. Further charges may be stable in each. No level has a value in two of them. These results aren't independent: the hybrid starts from r²SCAN's structures and spins and tries no other charge, and r²SCAN takes HSE06's band edges. The defect wasn't calculated in DD-RSH-CAM.", "Across a series of dopants on In's site in this crystal, r²SCAN and HSE06 mostly agree on the trend of the levels that both give as values. Among 13 dopants, 40 pairs of those levels have the same charges and lie at least 5% of the gap apart in some functional, and both put 38 of these pairs in the same order. That leaves out any level that one of them doesn't settle, on which they may agree less. On whether a dopant can turn positive, negative, both or neither anywhere in the gap, they agree for 12 of the 14 whose stable charges both give. DD-RSH-CAM has too few of those levels to be compared."]}, "run_times": {"this_property": ["Our DFT code, r²SCAN single point (40 atoms, 3×3×3 k-mesh): 7 s on 4 vCPUs (AMD EPYC).", "Our DFT code, HSE06 single point with band energies (40 atoms, 3×3×3 k-mesh, bands at 4 k-points): 1.7 min on 32 vCPUs (AMD EPYC).", "Our DFT code, r²SCAN single point with band energies (40 atoms, 32 k-points, bands at 4 k-points): 18 s on 4 vCPUs (AMD EPYC).", "Our DFT code, r²SCAN DFPT Γ-point phonons, permittivity and Born charges with their ground state (40 atoms, 3×3×3 k-mesh, further k-points of its own for the field's response): 2.6 min on 16 vCPUs (AMD EPYC).", "pydefect, finite-size charge corrections, 38 runs: 2 to 4 s each on 4 vCPUs, summing to 91 s.", "Its runs, timed or not, include those on the perfect crystal, and the semilocal search for the defect's structures."]}}